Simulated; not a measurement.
{"property": "binding energies and charge levels of a defect pair", "host": "zinc-blende GaP", "formula": "GaP", "space_group": "F-43m", "defect": "Cd on a site of Ga next to a vacancy of Ga", "symbol": "Cd_Ga–v_Ga", "method": "The defects' values and the gaps are calculated by DFT, and not measured. The main ones are the hybrid HSE06's, with r²SCAN's beside them where those were obtained. The program is the DFT code (and for some runs version 0.2.0), a plane-wave PAW code, at 420 eV, with one mean-value k-point in each supercell. In every functional the cell is held at r²SCAN's lattice, and the host's sites and the distances between them are r²SCAN's. At each charge r²SCAN relaxed many starts in the small cell (sites, bonds made or broken, spins and random moves), and the best of those in the main cell. HSE06 then relaxed the best few at the charges that might be stable, with further starts where a carrier might settle on one atom. In the main cell the lowest states' energies add r²SCAN's change from that k-point to a 2×2×2 mesh. Charged cells have Kumagai and Oba's correction (Phys. Rev. B 89, 195205), by our own code, with the static permittivity. Band edges are the perfect crystal's in the same functional, a hybrid's from a coarse mesh plus r²SCAN's change to a fine one, and they aren't shifted to the measured gap. As a check of the size, r²SCAN's lowest structures were relaxed again in the large cell. There is no spin–orbit coupling, dispersion term or vibrational energy. Each run's spin is collinear and fixed. Open shells with no net spin were tried only on dangling bonds in a covalent crystal, or where some moments had turned over by themselves. Holes on separate anions were mostly tried only with parallel spins, so their net spin is undecided.", "known_error": "Against 60 measured levels of pairs, most of them in Si and none a deep one in an oxide, this method's HSE06 missed by 0.09 eV on average and by at most 0.42, so close levels or spins may be in the wrong order, and 14 of the 60 came out metastable or at or beyond a band's edge. Against 18 measured binding energies HSE06 missed by 0.21 eV on average and by at most 0.74, nearly always binding too strongly. Other functionals' values weren't checked against measurements. Levels in wide-gap oxides and nitrides are probably less sure, since they move with the share of exact exchange. The large cell moved about 95% of r²SCAN's levels and bindings by 0.09 eV or less, though it tends to move a layered host's further. Searching 61 defects again, with three times the random moves, found a lower state in HSE06 for 5 of them, by 0.2 to 0.5 eV, and at 7 of 183 stable charges.", "definitions": "The two parts are nearest neighbours of their kinds of site, and an interstitial lies beside its partner or on an atom beside it. A binding energy is the separate parts' energy less the pair's, so it's positive where they attract. At a fixed charge the parts share it in the cheapest way that their counted states allow, which may leave a hole (h⁺) or an electron (e⁻) to the crystal. At a given Fermi level each has its own stable charge, and electrons come and go at that level. A neutral defect is the lowest of its neutral state and its charged ones with their carriers given to the crystal, at the band's edge or self-trapped. Each charge has the lowest sites, shape and spin that were found for it, so a level may join states on unlike sites. Levels are thermodynamic. Stable charges, structures and unlabelled values are HSE06's. A level at or just beyond an edge is of a localised state, and may lie inside the real gap, above all where HSE06's is too narrow. Another functional's values are for the same charges, from its own valence band, and may lie outside its own gap. They're left out where no such state was obtained in it, or its lowest isn't counted. A state isn't counted if a carrier has over 30% of its weight spread on the far half of the atoms, so shallow, hydrogen-like levels are missing, and such a donor or acceptor shows as charged across the gap. Nor is one in which the host breaks down at an extreme charge, by joining its anions with more holes than the parts bring or by further atoms leaving their sites, though most that have a milder charge's shape do count, as do most pairs with v_O at +2. Such states weren't searched in full. A state's energy is its cell's less the perfect cell's, with its electrons exchanged at the valence band's top and no reservoir for its atoms. Its nearest atoms are in Å from its middle. An atom's moment is the spin in its share of the cell, which can be a neighbour's dangling bond's. A small v is a vacancy.", "notes_with_values_in_HSE06_unless_they_name_another_method": ["Some of these results are doubtful; see the notes after them."], "band_gap_eV": {"HSE06": 2.24, "r2SCAN": 1.84}, "binding_energies": {"at_fixed_charge": [{"reaction": "Cd_Ga(-1) + v_Ga(0) + h⁺ → Cd_Ga–v_Ga(0)", "binding_eV": {"HSE06": 1.88}}, {"reaction": "Cd_Ga(-1) + v_Ga(-1) → Cd_Ga–v_Ga(-2)", "binding_eV": {"HSE06": 0.26, "r2SCAN": 0.04, "r2SCAN_in_the_large_cell": 0.04}}, {"reaction": "Cd_Ga(-1) + v_Ga(-2) → Cd_Ga–v_Ga(-3)", "binding_eV": {"HSE06": -0.33, "r2SCAN": -0.33, "r2SCAN_in_the_large_cell": -0.34}}, {"reaction": "Cd_Ga(-1) + v_Ga(-3) → Cd_Ga–v_Ga(-4)", "binding_eV": {"HSE06": -0.91, "r2SCAN": -0.9, "r2SCAN_in_the_large_cell": -0.9}}], "by_fermi_level_in_HSE06": [{"fermi_level": "the valence band's top", "reaction": "Cd_Ga(-1) + v_Ga(0) → Cd_Ga–v_Ga(0) + e⁻", "doubt": "Undecided, since in HSE06 it would move by -1.2 eV with the rearranged states that aren't counted.", "binding_eV": {"HSE06": 1.88}}, {"fermi_level": "mid-gap", "reaction": "Cd_Ga(-1) + v_Ga(-3) → Cd_Ga–v_Ga(-2) + 2 e⁻", "binding_eV": {"HSE06": -0.1}}, {"fermi_level": "the conduction band's bottom", "reaction": "Cd_Ga(-1) + v_Ga(-3) → Cd_Ga–v_Ga(-4)", "binding_eV": {"HSE06": -0.91}}], "between_neutral_defects_in_HSE06": {"binding_eV": {"HSE06": 1.88}, "with_their_carriers_in_the_crystal": ["Cd_Ga(-1)"]}, "further_apart_in_r2SCAN": {"charge": -4, "about": "Some pairings beyond nearest neighbours, on the nearest pair's kinds of site, each relaxed once at its spin, with no search. A negative energy means that it's bound more strongly.", "pairings": [{"sites_apart_Å": 5.45, "energy_above_the_nearest_pair_eV": {"r2SCAN": -0.25}}]}}, "stable_charges_in_HSE06": [0, -2, -3, -4], "charge_transition_levels": [{"transition": "(0/-2)", "above_valence_band_eV": {"HSE06": 1.1, "r2SCAN": 0.77, "r2SCAN_in_the_large_cell": 0.76}, "below_conduction_band_in_HSE06_eV": 1.14}, {"transition": "(-2/-3)", "above_valence_band_eV": {"HSE06": 1.36, "r2SCAN": 0.98, "r2SCAN_in_the_large_cell": 0.99}, "below_conduction_band_in_HSE06_eV": 0.87}, {"transition": "(-3/-4)", "above_valence_band_eV": {"HSE06": 1.69, "r2SCAN": 1.46, "r2SCAN_in_the_large_cell": 1.46}, "below_conduction_band_in_HSE06_eV": 0.55}], "levels_of_metastable_charges_between": [{"transition": "(0/-1)", "above_valence_band_eV": {"HSE06": 1.45, "r2SCAN": 0.98}, "below_conduction_band_in_HSE06_eV": 0.79}, {"transition": "(-1/-2)", "above_valence_band_eV": {"HSE06": 0.76, "r2SCAN": 0.56}, "below_conduction_band_in_HSE06_eV": 1.48}], "parts_alone": {"Cd_Ga": {"stable_charges_in_HSE06": [-1], "charge_transition_levels": []}, "v_Ga": {"stable_charges_in_HSE06": [0, -1, -2, -3], "charge_transition_levels": [{"transition": "(0/-1)", "above_valence_band_eV": {"HSE06": 0.58, "r2SCAN": 0.36, "r2SCAN_in_the_large_cell": 0.35}, "below_conduction_band_in_HSE06_eV": 1.65}, {"transition": "(-1/-2)", "above_valence_band_eV": {"HSE06": 0.78, "r2SCAN": 0.61, "r2SCAN_in_the_large_cell": 0.62}, "below_conduction_band_in_HSE06_eV": 1.46}, {"transition": "(-2/-3)", "above_valence_band_eV": {"HSE06": 1.1, "r2SCAN": 0.89, "r2SCAN_in_the_large_cell": 0.9}, "below_conduction_band_in_HSE06_eV": 1.13}]}}, "states": [{"method": "HSE06, with r²SCAN's change to the finer mesh in its energy", "charge": 0, "stable_for_fermi_levels_eV": [0.0, 1.1], "net_spin_μB": 0, "structure": "One Cd lies 0.71 Å from a 4-fold site of Ga, with 3 P at 2.59 to 2.62 Å and 2 Ga at 3.02 to 3.03 Å. One P lies between the sites, with 3 P at 2.22 Å. A 4-fold site of P is empty, 1.67 Å from the Cd and 3.56 Å from the P. A 4-fold site of Ga is empty, 3.40 Å from the Cd and 1.20 Å from the P. The two empty sites are 2.36 Å apart. Those two atoms are 4.49 Å apart.", "energy_eV": {"HSE06": -685.775}, "of_which_Kumagai_Oba_correction_eV": 0, "nearest_atoms": ["Cd -0.21 -1.61 1.61", "P 0.99 1.45 -1.45", "Ga -2.35 -1.86 -0.51", "Ga -2.35 0.52 1.87", "P -1.01 2.12 -2.12", "P 1.67 2.13 0.55", "P 1.67 -0.55 -2.13", "P -1.13 -3.32 3.32", "P 1.56 -3.25 0.59", "P 1.56 -0.59 3.25", "Ga 3.07 0.77 -3.54", "Ga 3.07 3.54 -0.77", "Ga 0.31 3.54 -3.53"], "next_state_found": {"method": "HSE06", "higher_by_eV": {"HSE06": 0.92}, "net_spin_μB": 2, "structure": "One P lies between the sites, with 1 P at 2.32 Å and 2 Ga at 2.55 to 2.56 Å. One Cd lies on a 4-fold site of Ga, with 3 P at 2.45 to 2.47 Å. A 4-fold site of Ga is empty, 1.35 Å from the P and 3.97 Å from the Cd. A 4-fold site of P is empty, 1.19 Å from the P and 2.52 Å from the Cd. The two empty sites are 2.36 Å apart. Those two atoms are 3.44 Å apart. Its largest moments, in μB, are 0.56 on P, 0.53 on P and 0.24 on P."}}, {"method": "HSE06, with r²SCAN's change to the finer mesh in its energy", "charge": -1, "stable_for_fermi_levels_eV": null, "net_spin_μB": 1, "structure": "One Cd lies on a 4-fold site of Ga, with 4 P at 2.48 to 2.90 Å. A 4-fold site of Ga is empty, 3.61 Å from the Cd. Of the host's other atoms, these have drawn together: P–P from 3.85 to 2.40 Å. Its largest moments, in μB, are 0.64 on P.", "energy_eV": {"HSE06": -684.327}, "of_which_Kumagai_Oba_correction_eV": 0.142}, {"method": "HSE06, with r²SCAN's change to the finer mesh in its energy", "charge": -2, "stable_for_fermi_levels_eV": [1.1, 1.36], "net_spin_μB": 0, "structure": "One Cd lies 0.36 Å from a 4-fold site of Ga, with 4 P at 2.50 to 2.80 Å. A 4-fold site of Ga is empty, 3.50 Å from the Cd. Of the host's other atoms, these have drawn together: P–P from 3.85 to 2.40 Å.", "energy_eV": {"HSE06": -683.572}, "of_which_Kumagai_Oba_correction_eV": 0.48, "nearest_atoms": ["Cd -1.24 0.01 1.24", "P 0.48 -1.37 -0.48", "P 2.18 -1.44 -2.18", "P -0.03 1.26 -2.50", "P 2.51 1.27 0.03", "P -2.88 1.42 -0.01", "P 0.01 1.42 2.88", "P -2.79 -1.39 2.79"], "next_state_found": {"method": "HSE06", "higher_by_eV": {"HSE06": 0.31}, "net_spin_μB": 2, "structure": "One Cd lies on a 4-fold site of Ga, with 4 P at 2.50 to 2.54 Å. A 4-fold site of Ga is empty, 3.67 Å from the Cd. Its largest moments, in μB, are 0.62 on P, 0.47 on P and 0.25 on P."}}, {"method": "HSE06, with r²SCAN's change to the finer mesh in its energy", "charge": -3, "stable_for_fermi_levels_eV": [1.36, 1.69], "net_spin_μB": 1, "structure": "One Cd lies on a 4-fold site of Ga, with 4 P at 2.50 to 2.56 Å. A 4-fold site of Ga is empty, 3.63 Å from the Cd. Its largest moments, in μB, are 0.43 on P and 0.22 on P.", "energy_eV": {"HSE06": -682.208}, "of_which_Kumagai_Oba_correction_eV": 1.027, "nearest_atoms": ["Cd -1.28 0.00 1.28", "P 0.22 -1.39 -0.22", "P 2.45 -1.32 -2.45", "P 0.03 1.25 -2.52", "P 2.52 1.26 -0.02", "P -2.85 1.45 -0.03", "P 0.03 1.45 2.85", "P -2.80 -1.40 2.80"]}, {"method": "HSE06, with r²SCAN's change to the finer mesh in its energy", "charge": -4, "stable_for_fermi_levels_eV": [1.69, 2.24], "net_spin_μB": 0, "structure": "One Cd lies on a 4-fold site of Ga, with 4 P at 2.47 to 2.54 Å. A 4-fold site of Ga is empty, 3.66 Å from the Cd.", "energy_eV": {"HSE06": -680.522}, "of_which_Kumagai_Oba_correction_eV": 1.775, "nearest_atoms": ["Cd 1.29 0.05 1.29", "P -0.22 1.28 -0.22", "P -2.52 1.17 -2.52", "P -2.53 -1.30 -0.05", "P -0.05 -1.30 -2.53", "P 2.83 -1.48 -0.01", "P -0.01 -1.48 2.83", "P 2.83 1.36 2.83"]}], "search": {"charges_tried": [-6, -5, -4, -3, -2, -1, 0, 1, 2], "r2SCAN_relaxations_in_the_small_cell": 390, "r2SCAN_relaxations_in_the_main_cell": 65, "HSE06_relaxations": 17}, "host_crystal": {"lattice": "relaxed in r²SCAN", "primitive_cell_Å": ["2.7255 -2.7255 0.0000", "-2.7255 0.0000 -2.7255", "2.7255 2.7255 0.0000"], "atoms_Å": ["Ga 0.0000 0.0000 0.0000", "P 1.3628 -1.3628 -1.3627"], "static_permittivity_in_r2SCAN_xx_yy_zz": [11.4, 11.4, 11.4], "supercells": {"small": {"atoms": 64, "nearest_image_Å": 10.9}, "main": {"atoms": 216, "nearest_image_Å": 16.4, "matrix": [[-3, -6, -3], [-3, 0, 3], [-3, 0, -3]], "k_point": [0.23, -0.23, -0.25]}, "large": {"atoms": 512, "nearest_image_Å": 21.8}}}, "notes_on_the_results": {"notes_with_values_in_HSE06_unless_they_name_another_method": ["Cd_Ga–v_Ga(0) is metastable: in r²SCAN the same atoms are 1.05 eV lower as another defect, which isn't counted and wasn't itself searched. There: One P lies on a 4-fold site of Ga, with 3 P at 2.25 to 2.26 Å. One Cd lies 0.78 Å from a 4-fold site of Ga, with 4 P at 2.62 to 3.36 Å and 2 Ga at 2.97 Å. A 4-fold site of P is empty, 2.39 Å from the P and 1.60 Å from the Cd. Those two atoms are 3.36 Å apart.", "Cd_Ga–v_Ga(0) has more of the host's atoms off their sites than at -4, so its further carriers may be held by the rearranged host as much as by the defect.", "In r²SCAN, at some Fermi levels, the atoms of Cd_Ga–v_Ga are lower as another defect of charge +2, which isn't counted. There: One P lies on a 4-fold site of Ga, with 3 P at 2.26 Å. One Cd lies on a 4-fold site of Ga, with 3 P at 2.45 Å. A 4-fold site of P is empty, 2.29 Å from the P and 2.55 Å from the Cd. Those two atoms are 3.95 Å apart.", "v_Ga(0) has another spin within 0.1 eV, so its spin is undecided.", "In r²SCAN, at some Fermi levels, the atoms of v_Ga are lower as another defect of charge +3, which isn't counted. There: One P lies on a 4-fold site of Ga, with 3 P at 2.26 Å. A 4-fold site of P is empty, 2.29 Å from the P.", "v_Ga(+2) has a state in which atoms of the host have joined or left their sites to take the further holes, which isn't counted. It would lie under the less positive charges for a Fermi level below 0.35 eV.", "v_Ga(+3) has a state in which atoms of the host have joined or left their sites to take the further holes, which isn't counted. It would lie under the less positive charges for a Fermi level below 0.40 eV."]}, "run_times": ["search of many r²SCAN relaxations, four at a time, in the small cell, 14 runs (63 to 64 atoms): 580 to 2,117 s each on 16 vCPUs (AMD EPYC).", "r²SCAN relaxation, in the main cell, 67 runs: 4 to 24 s each on one H100.", "HSE06 band edges, in the primitive cell (2 atoms): 6 s on 32 vCPUs (AMD EPYC).", "r²SCAN band edges, in the primitive cell, 2 runs (2 atoms): 5 to 24 s each on 32 vCPUs (AMD EPYC).", "HSE06 relaxation, in the main cell, 18 runs: 10 to 50 s each on one H100.", "r²SCAN single point, in the main cell on 2×2×2 k-points, 15 runs: 7 to 13 s each on one H100.", "r²SCAN single point, in the main cell, 6 runs: 4 to 6 s each on one H100.", "r²SCAN relaxation, in the large cell, 5 runs: 11 to 29 s each on one H100."]}